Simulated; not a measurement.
{"formula": "NiAg3Al6", "space_group": "Pnnm", "property": "Bader charges", "method": {"name": "r²SCAN, with Bader's analysis of the density", "program": "our DFT code", "known_error": "In our tests on over 100 crystals, our DFT code's and VASP's mean charges of an element differed by 0.01 e in the median, and by about 0.3 e at most, in perchlorates, where our DFT code's match a calculation with all the electrons."}, "notes": ["Sites are numbered by element in the order of the structure's list, and are given only where an element's atoms differ by 0.05 e or more.", "A Bader charge is not an oxidation state: in a salt it's usually smaller, and in an alloy it also counts how the atoms share the space.", "Our own script averages the atoms' charges, and gives any maximum of the density on a bond between two like atoms of a non-metal or metalloid to those atoms.", "Electrons between the atoms, as in an electride, count as an atom's unless the density has a maximum there."], "values": {"mean_charges_e": {"Ni": -2.88, "Ag": -1.15, "Al": 1.05}, "charges_of_unlike_sites_e": {"Ag1": -1.23, "Ag2": -1.11, "Al1": 1.06, "Al2": 0.82, "Al3": 1.28}, "mean_basin_volumes_Å3": {"Ni": 25.0, "Ag": 21.8, "Al": 11.7}}, "structure": {"cell": {"a": 7.558, "b": 10.096, "c": 4.202}, "sites": [["Ni", "2a", 0, 0, 0], ["Ag", "2c", 0, 0.5, 0], ["Ag", "4g", 0.3471, 0.1517, 0], ["Al", "4g", 0.0225, 0.2404, 0], ["Al", "4g", 0.2931, 0.877, 0], ["Al", "4g", 0.3528, 0.5725, 0]], "relaxed_in": "r²SCAN", "starting_structure": "a calculated one from the Alexandria database"}, "ground_state": {"method": "r²SCAN", "program": "our DFT code", "energy_above_hull_meV_per_atom": 85, "magnetic_order": "none"}, "run_times": {"this_property": ["Our DFT code, r²SCAN single point with Bader charges (20 atoms, 270 k-points): 37 s on 16 vCPUs (Intel Xeon)."]}}